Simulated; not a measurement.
{"formula": "VOCl", "space_group": "Pmmn", "property": "the paramagnet's gap, local moments and mass enhancement, from its d electrons' repulsion", "method": {"name": "DFT+DMFT, starting from the crystal as relaxed in r²SCAN+U+rVV10 (U = 1 eV on V)", "program": "w2dynamics 1.1.5; Quantum ESPRESSO 7.5; TRIQS 4.0.2", "settings": {"double_counting": "following", "kelvin": 600, "anion_u": true}, "run_in": "r²SCAN+DMFT at 600 K", "by_quantity": ["band gap: r²SCAN+DMFT at 600 K, paramagnetic"], "in_general": "Dynamical mean-field theory solves open d shells' density–density repulsion by quantum Monte Carlo, without magnetic order, spin–orbit coupling or correlations between atoms. It starts from DFT, with a fixed U lowering anions' p levels. U is from linear response (±0.5 eV), and J 70% of the atom's. Gaps are mostly within 1 eV of measurement (Fe₂O₃'s is nearly doubled), γ within about threefold. Some Mott insulators stay metallic. Its bands are r²SCAN's, or PBEsol's if that loop fails, lets a d count run away or loses a high spin. In our tests its gaps on r²SCAN's and PBEsol's bands differed by up to about 0.8 eV, either way. On r²SCAN's its γ was lower in 9 of 10 metals, typically by 15%, and so further below measurement in 8. On r²SCAN's bands over a third of the high-spin oxides of Mn, Fe and Co didn't settle, and so got no values. On PBEsol's, the fluoride MnF₂'s gap is 2 to 4 eV too narrow. Quantum ESPRESSO gives the bands and U. TRIQS gives the orbitals and lattice sums, and w2dynamics the Monte Carlo, which TRIQS repeats. Our own scripts run the loop, fit the self-energy, and derive gaps, masses and γ.", "caveats": ["A broad band may give none, though it holds many states. The gap is found from a self-energy that is continued from imaginary frequencies, so gaps that differ by under about 0.4 eV may differ only by noise.", "Hund's coupling, the double counting and the use of a U on anions were chosen here to suit measured gaps, masses and heat capacities, perhaps including this crystal's."]}, "values": {"paramagnet's_state_by_DMFT_(insulator_semimetal_bad_metal_damped_metal_or_Fermi_liquid)": "insulator", "paramagnet's_gap_by_DMFT_in_eV": 1.4, "magnetic_ions'_share_of_the_states_at_the_poorer_edge_of_the_gap_by_DMFT_taken_as_0_if_there_is_no_gap_or_a_wide_band_sets_it_in_%": 86, "mass_enhancement_by_DMFT": null, "electronic_heat_capacity_coefficient_γ_by_DMFT_per_formula_unit_in_mJ/(mol_K²)": null, "paramagnet's_largest_lasting_local_moment_along_one_axis_by_DMFT_in_μB": 2.0, "largest_instantaneous_local_moment_along_one_axis_by_DMFT_in_μB": 2.16}, "structure": {"origin_choice": 2, "cell": {"a": 3.31, "b": 3.753, "c": 7.917}, "sites": [["V", "2a", 0.25, 0.25, 0.1166], ["O", "2b", 0.25, 0.75, 0.0457], ["Cl", "2b", 0.25, 0.75, 0.6687]], "relaxed_in": "r²SCAN+U+rVV10 (U = 1 eV on V)", "starting_structure": "a measured one from the Crystallography Open Database"}, "notes_on_the_results": {"notes": ["DFT+DMFT of the paramagnet at 600 K, by w2dynamics and TRIQS on Quantum ESPRESSO's r²SCAN bands without spin (with a GGA's pseudopotentials). The p levels are lowered by a fixed U, from linear response in other compounds: 4 eV on Cl and 8 eV on O. The d shells have U from linear response in PBEsol and J at 70% of the free atom's: 5.6 and 0.64 eV for V.", "The paramagnet is an insulator, with a gap of 1.4 eV, where the bands have none. In their nearest 0.5 eV, the main bodies of states are 86% V d on the filled side and 94% V d on the empty one.", "V's d shell holds 2.85 electrons with its share of the bonds (3.11 in the bands), and that number fluctuates by ±0.76. Electrons in each orbital, lowest level first (x lies along a, and z at right angles to a and b): mixed 1.04; dxy 1.05; dyz 0.16; dxz 0.29; mixed 0.31.", "V's moment is 2.16 μB at any instant, as a root mean square along one axis, and 1.96 μB of that lasts rather than being screened. Its d states peak at about −1.1, +2.2 and +3.0 eV from the middle of the gap. Peaks that lie over 1 eV away are rough, and may merge. A broad band may give none, though it holds many states. The gap is found from a self-energy that is continued from imaginary frequencies, so gaps that differ by under about 0.4 eV may differ only by noise."]}, "run_times": {"this_calculation": ["Quantum ESPRESSO, DFPT@PBEsol linear-response Hubbard U with its ground state (6 atoms, 1 perturbed atom, coarse k- and q-meshes): 1.9 min on 16 vCPUs (Intel Xeon)."]}}